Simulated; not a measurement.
{"formula": "TbMgNi", "space_group": "Cmcm", "property": "shifts of the vibrations at Γ with pressure", "method": {"name": "harmonic modes at Γ, from force constants by perturbation theory in r²SCAN, in cells with 2% less and more volume, with the shape and atoms relaxed", "program": "Our DFT code, with our own scripts for the modes and their slopes", "known_error": "In our only test on a metal, Sb, the slope was nearly twice the measured one, while in 14 insulators without moments, half of 62 measured slopes, all under 10 cm⁻¹ per GPa, were met within 0.4."}, "notes": ["A Grüneisen parameter is −d ln ν/d ln V, and a slope is that times the frequency over the bulk modulus, both at zero pressure and 0 K.", "In our tests, two codes' Grüneisen parameters differed by up to 0.15 for lines above 170 cm⁻¹, and mostly by up to 0.4 for those from 90 to 150, and none under 90 was compared. For a line near 90 cm⁻¹ that pressure softens fast, they were −5.9 and −4.4.", "In our tests on 20 non-magnetic metals in r²SCAN, 1.5 times the k-points along each axis changed the highest line's Grüneisen parameter by 3% or less in 18, and by 10 and 14% in the other two.", "The k-points can move a metal's low modes far: in our tests a denser mesh raised one by half in one metal, and made a large imaginary one real in another.", "Our tests of these vibrations against measurement had no crystal with a partly filled 4f shell in the core.", "The remaining notes are on the crystal's structure and ground state.", "Tb is calculated as trivalent, with its 4f electrons held in the core, so their moment and levels are left out. Its PAW file is pslibrary's, regenerated with an added f projector that was set by agreement with VASP."], "caution": "Some of these results are doubtful; see the notes after them.", "structure": {"cell": {"a": 3.638, "b": 17.719, "c": 3.937}, "sites": [["Tb", "4c", 0, 0.0868, 0.25], ["Mg", "4c", 0, 0.2966, 0.25], ["Ni", "4c", 0, 0.4577, 0.25]], "relaxed_in": "r²SCAN", "starting_structure": "a calculated one from the Materials Project"}, "values": {"highest_mode_slope_cm-1_per_GPa": 7.3, "highest_mode_gruneisen_parameter": 1.86, "least_gruneisen_parameter_of_modes_from_50_cm-1": 0.8, "modes": [{"frequency_cm-1": 72, "symmetry": "B1g", "allowed_in": "Raman", "gruneisen_parameter": 1.0, "slope_cm-1_per_GPa": 1.3, "kinetic_energy_and_motion": "Tb 89%"}, {"frequency_cm-1": 74, "symmetry": "B3g", "allowed_in": "Raman", "gruneisen_parameter": 0.9, "slope_cm-1_per_GPa": 1.1, "kinetic_energy_and_motion": "Tb 92%"}, {"frequency_cm-1": 110, "symmetry": "Ag", "allowed_in": "Raman", "gruneisen_parameter": 1.0, "slope_cm-1_per_GPa": 1.8, "kinetic_energy_and_motion": "Tb 94%"}, {"frequency_cm-1": 117, "symmetry": "B2u", "allowed_in": "infrared", "gruneisen_parameter": 1.1, "slope_cm-1_per_GPa": 2.1, "kinetic_energy_and_motion": "Ni 73%, Tb 27%"}, {"frequency_cm-1": 137, "symmetry": "B3u", "allowed_in": "infrared", "gruneisen_parameter": 0.8, "slope_cm-1_per_GPa": 1.8, "kinetic_energy_and_motion": "Mg 75%, Ni 25%"}, {"frequency_cm-1": 137, "symmetry": "B1u", "allowed_in": "infrared", "gruneisen_parameter": 1.2, "slope_cm-1_per_GPa": 2.8, "kinetic_energy_and_motion": "Ni 71%, Mg 17%"}, {"frequency_cm-1": 149, "symmetry": "B3u", "allowed_in": "infrared", "gruneisen_parameter": 1.5, "slope_cm-1_per_GPa": 3.9, "kinetic_energy_and_motion": "Ni 51%, Tb 34%"}, {"frequency_cm-1": 153, "symmetry": "Ag", "allowed_in": "Raman", "gruneisen_parameter": 0.9, "slope_cm-1_per_GPa": 2.4, "kinetic_energy_and_motion": "Ni 96%"}, {"frequency_cm-1": 155, "symmetry": "B1u", "allowed_in": "infrared", "gruneisen_parameter": 1.4, "slope_cm-1_per_GPa": 3.6, "kinetic_energy_and_motion": "Mg 73%, Tb 22%"}, {"frequency_cm-1": 158, "symmetry": "B1g", "allowed_in": "Raman", "gruneisen_parameter": 1.1, "slope_cm-1_per_GPa": 2.9, "kinetic_energy_and_motion": "Ni 91%"}, {"frequency_cm-1": 174, "symmetry": "B2u", "allowed_in": "infrared", "gruneisen_parameter": 2.54, "slope_cm-1_per_GPa": 7.5, "kinetic_energy_and_motion": "Mg 90%"}, {"frequency_cm-1": 179, "symmetry": "B3g", "allowed_in": "Raman", "gruneisen_parameter": 1.09, "slope_cm-1_per_GPa": 3.3, "kinetic_energy_and_motion": "Ni 94%"}, {"frequency_cm-1": 209, "symmetry": "B1g", "allowed_in": "Raman", "gruneisen_parameter": 1.62, "slope_cm-1_per_GPa": 5.7, "kinetic_energy_and_motion": "Mg 97%"}, {"frequency_cm-1": 226, "symmetry": "B3g", "allowed_in": "Raman", "gruneisen_parameter": 1.93, "slope_cm-1_per_GPa": 7.4, "kinetic_energy_and_motion": "Mg 98%"}, {"frequency_cm-1": 231, "symmetry": "Ag", "allowed_in": "Raman", "gruneisen_parameter": 1.86, "slope_cm-1_per_GPa": 7.3, "kinetic_energy_and_motion": "Mg 98%"}], "bulk_modulus_GPa": 59, "percent_change_of_axes_for_1_percent_of_volume": {"a": 0.4, "b": 0.45, "c": 0.15}}, "ground_state": {"method": "r²SCAN", "program": "our DFT code", "energy_above_hull_meV_per_atom": 0, "magnetic_order_without_4f_moments": "none"}, "notes_on_the_results": {"notes": ["If it's really a metal, free electrons largely hide the infrared lines.", "A separate calculation of its harmonic spectrum, by frozen waves, found no imaginary mode at its own wavevectors.", "The remaining notes are on the crystal's structure and ground state.", "Learned potentials relaxed some other structures of this formula and put them higher, and DFT didn't calculate them, so one may still be lower."]}, "run_times": {"this_property": ["Our DFT code, r²SCAN relaxation in a fixed cell, 6 runs (6 atoms, 720 k-points): from 7 s (2 steps) to 29 s (3 steps) on 16 vCPUs, summing to 1.8 min.", "Our DFT code, r²SCAN DFPT Γ-point phonons with their ground state, 3 runs (6 atoms, 720 k-points): 7.6 to 8.4 min each on 16 vCPUs (Intel Xeon), summing to 24 min.", "Together these used 6.8 vCPU-hours."]}}